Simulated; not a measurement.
{"formula": "K3AuH4", "space_group": "Pmmn", "property": "effective masses", "method": {"name": "r²SCAN without spin–orbit coupling or phonons, as the bare bands' conductivity masses, averaged over each edge's carriers at 300 K", "program": "The DFT code and BoltzTraP2 26.3.1", "known_error": "We have no test on bands as narrow as its holes', whose masses depend strongly on the functional, and whose real carriers often hop as small polarons, while in our tests the electrons' masses of 12 semiconductors were 8% off HSE06's."}, "notes": ["A carrier's mass is the harmonic mean over directions.", "The distance to the next band is the least at one k-point, among the states within 0.1 eV of the edge.", "Spin–orbit coupling on its heavy atoms can change the masses markedly.", "Coordinates of k are in the reciprocal axes of the conventional cell.", "The remaining notes are on the crystal's structure and ground state.", "The gap in r²SCAN is typically 20 to 30% too narrow, by our tests."], "structure": {"origin_choice": 2, "cell": {"a": 5.808, "b": 8.596, "c": 5.92}, "sites": [["K", "2a", 0.25, 0.25, 0.1406], ["K", "4e", 0.25, -0.0003, 0.689], ["Au", "2b", 0.25, 0.75, 0.2471], ["H", "4e", 0.25, 0.5629, 0.1567], ["H", "4f", 0.5162, 0.25, 0.5354]], "relaxed_in": "r²SCAN", "starting_structure": "a calculated one from the Alexandria database"}, "values": {"electron_mass_mₑ": 0.55, "electron_masses_by_direction_mₑ": {"along b": 0.51, "along a": 0.56, "along c": 0.58}, "electron_density_of_states_mass_mₑ": 1.0, "effective_density_of_conduction_states_at_300_K_per_cm3": 2.5e+19, "conduction_bottom_at": "near k = (0.37, 0, 0.5)", "distance_to_the_next_conduction_band_eV": 0.27, "hole_mass_mₑ": 4.2, "hole_masses_by_direction_mₑ": {"along c": 3.2, "along a": 3.8, "along b": 6.7}, "hole_density_of_states_mass_mₑ": 8.9, "effective_density_of_valence_states_at_300_K_per_cm3": 6.7e+20, "valence_top_at": "near k = (0.17, 0.04, 0.03)", "distance_to_the_next_valence_band_eV": 0.0}, "ground_state": {"method": "r²SCAN", "program": "dft", "energy_above_hull_meV_per_atom": 29, "magnetic_order": "none"}, "run_times": {"this_property": ["r²SCAN single point with band energies, 6 runs (16 atoms, 36 k-points): from 4 s (bands at 45 k-points) to 19 s (bands at 320 k-points) on 16 vCPUs, summing to 70 s.", "r²SCAN single point with band energies (16 atoms, 36 k-points, bands at 2 k-points): 11 s on 4 vCPUs (Intel Xeon).", "BoltzTraP2, band interpolation and Boltzmann transport (16 atoms, 6 bands, 675 irreducible k-points): 20 s on 4 vCPUs (AMD EPYC).", "Together these used 21 vCPU-minutes."]}}